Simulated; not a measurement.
{"formula": "CaPt4Si2", "space_group": "P4_2/mnm", "property": "plasma frequency and Fermi velocity", "method": {"name": "r²SCAN", "program": "The DFT code and BoltzTraP2 26.3.1", "known_error": "In our tests on 28 metals, its plasma frequencies missed the measured ones by 13% in the median and were mostly too high, most of all in the magnets Fe and FeSn, at 1.7 and 2.6 times the measured."}, "notes": ["BoltzTraP2 interpolated the bands from 1518 irreducible k-points. The sums over the Fermi surface are at 300 K, without spin–orbit coupling. The plasma frequency is Drude's, unscreened. All electrons are taken to have one mean free path λ, which isn't calculated. Correlations that make electrons heavier are left out."], "structure": {"cell": {"a": 7.788, "c": 3.782}, "sites": [["Ca", "2a", 0, 0, 0], ["Pt", "8i", 0.18, 0.572, 0], ["Si", "4f", 0.2696, 0.2696, 0]], "relaxed_in": "r²SCAN", "starting_structure": "a calculated one from the Open Quantum Materials Database"}, "values": {"plasma_frequency_eV": 3.97, "rms_fermi_velocity_1e5_m_per_s": 4.84, "resistivity_times_mean_free_path_1e-16_ohm_m2": 16.6, "lowest_plasma_frequency_eV": 3.15, "highest_plasma_frequency_eV": 5.23, "resistivity_times_mean_free_path_along_best_axis_1e-16_ohm_m2": 10.6, "resistivity_times_mean_free_path_along_worst_axis_1e-16_ohm_m2": 23.1}, "ground_state": {"method": "r²SCAN", "program": "dft", "energy_above_hull_meV_per_atom": 50, "magnetic_order": "none"}, "notes_on_the_results": {"notes": ["The plasma frequency is 3.15 eV in the ab plane and 5.23 along c, with a root mean square of 3.97. On their own k-mesh, these sums have 0.42 states per eV and atom at the Fermi level.", "The resistivity times λ is 23.1 × 10⁻¹⁶ Ω m² in the ab plane and 10.6 along c, with a harmonic mean of 16.6."]}, "run_times": {"this_property": ["r²SCAN single point with band energies (14 atoms, 192 k-points, bands at 42 k-points): 23 s on 4 vCPUs (AMD EPYC).", "r²SCAN single point with band energies, 9 runs (14 atoms, 192 k-points): from 12 s (bands at 237 k-points) to 27 s (bands at 759 k-points) on 16 vCPUs (AMD EPYC), summing to 3.1 min.", "BoltzTraP2, band interpolation and Boltzmann transport, 5 runs (14 atoms, 7 bands): from 4 s (42 irreducible k-points) to 19 s (1,518 irreducible k-points) on 4 vCPUs (AMD EPYC), summing to 37 s.", "Together these used 53 vCPU-minutes."]}}